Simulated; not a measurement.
{"formula": "Mg3InGaO6", "space_group": "R3m", "property": "infrared spectrum", "method": {"name": "r²SCAN, from the harmonic vibrations at Γ and the Born charges", "program": "dft", "known_error": "In our tests of r²SCAN on 200 measured infrared and Raman lines of 41 crystals, half of the frequencies were within 1.6% and nine in ten within 7%, soft ones worst, but no intensity was compared with a measurement."}, "notes": ["By symmetry, the optical modes are 10A1 + 10E, seen in both Raman and infrared spectra.", "Only a few kinds of bond are examined in naming a mode's motion, so it may also stretch others.", "The lines are at their harmonic, transverse frequencies. Stability away from Γ wasn't calculated. Intensities are areas, averaged over directions and for a mole of the formula as it's written. A relative one has the largest as 100. Brackets give the direction of the field that is absorbed. Only the main shares of the kinetic energy are given.", "The remaining notes are on the crystal's structure and ground state.", "The gap in r²SCAN is typically 20 to 30% too narrow, by our tests."], "structure": {"cell": {"a": 3.319, "c": 40.596}, "sites": [["Mg", "3a", 0, 0, 0], ["Mg", "3a", 0, 0, 0.1208], ["Mg", "3a", 0, 0, 0.5169], ["In", "3a", 0, 0, 0.2584], ["Ga", "3a", 0, 0, 0.3941], ["O", "3a", 0, 0, 0.0612], ["O", "3a", 0, 0, 0.1692], ["O", "3a", 0, 0, 0.3467], ["O", "3a", 0, 0, 0.4418], ["O", "3a", 0, 0, 0.5654], ["O", "3a", 0, 0, 0.9519]], "relaxed_in": "r²SCAN", "starting_structure": "a calculated one, made by putting other elements into a structure from the Materials Project or the Crystallography Open Database and relaxing it with the learned potential PET-OMat"}, "values": {"infrared_active_lines": 20, "strongest_line_cm-1": 511, "its_intensity_km_per_mol": 1651, "total_intensity_km_per_mol": 6169, "highest_polar_longitudinal_frequency_cm-1": 705, "lines": [{"frequency_cm-1": 64, "symmetry": "E (⊥ c)", "relative_intensity": 0, "raman_active": true, "kinetic_energy": "In 46%, Ga 23%, O 21%"}, {"frequency_cm-1": 114, "symmetry": "E (⊥ c)", "relative_intensity": 0, "raman_active": true, "kinetic_energy": "Mg 56%, O 35%"}, {"frequency_cm-1": 126, "symmetry": "A1 (∥ c)", "relative_intensity": 5, "raman_active": true, "kinetic_energy": "In 40%, Ga 28%, O 27%"}, {"frequency_cm-1": 174, "symmetry": "E (⊥ c)", "relative_intensity": 0, "raman_active": true, "kinetic_energy": "Mg 62%, O 31%"}, {"frequency_cm-1": 207, "symmetry": "E (⊥ c)", "relative_intensity": 0, "raman_active": true, "kinetic_energy": "Mg 47%, Ga 32%, O 21%"}, {"frequency_cm-1": 223, "symmetry": "A1 (∥ c)", "relative_intensity": 0, "raman_active": true, "kinetic_energy": "Mg 56%, O 33%"}, {"frequency_cm-1": 328, "symmetry": "E (⊥ c)", "relative_intensity": 48, "raman_active": true, "kinetic_energy": "O 89%"}, {"frequency_cm-1": 334, "symmetry": "A1 (∥ c)", "relative_intensity": 6, "raman_active": true, "kinetic_energy": "Mg 61%, O 26%"}, {"frequency_cm-1": 342, "symmetry": "E (⊥ c)", "relative_intensity": 31, "raman_active": true, "kinetic_energy": "O 93%"}, {"frequency_cm-1": 381, "symmetry": "A1 (∥ c)", "relative_intensity": 13, "raman_active": true, "kinetic_energy": "Mg 56%, O 37%"}, {"frequency_cm-1": 403, "symmetry": "A1 (∥ c)", "relative_intensity": 41, "raman_active": true, "kinetic_energy": "O 46%, Ga 33%, Mg 21%"}, {"frequency_cm-1": 479, "symmetry": "E (⊥ c)", "relative_intensity": 39, "raman_active": true, "kinetic_energy": "O 63%, Mg 37%", "motion": "stretches Mg–O"}, {"frequency_cm-1": 511, "symmetry": "E (⊥ c)", "relative_intensity": 100, "raman_active": true, "kinetic_energy": "O 66%, Mg 30%", "motion": "stretches Mg–O"}, {"frequency_cm-1": 531, "symmetry": "E (⊥ c)", "relative_intensity": 26, "raman_active": true, "kinetic_energy": "O 67%, Mg 31%", "motion": "stretches Mg–O"}, {"frequency_cm-1": 539, "symmetry": "A1 (∥ c)", "relative_intensity": 60, "raman_active": true, "kinetic_energy": "O 80%, Mg 19%", "motion": "stretches Mg–O"}, {"frequency_cm-1": 572, "symmetry": "E (⊥ c)", "relative_intensity": 2, "raman_active": true, "kinetic_energy": "O 87%", "motion": "stretches Ga–O"}, {"frequency_cm-1": 590, "symmetry": "A1 (∥ c)", "relative_intensity": 1, "raman_active": true, "kinetic_energy": "O 92%", "motion": "stretches Mg–O"}, {"frequency_cm-1": 626, "symmetry": "A1 (∥ c)", "relative_intensity": 0, "raman_active": true, "kinetic_energy": "O 90%"}, {"frequency_cm-1": 663, "symmetry": "A1 (∥ c)", "relative_intensity": 0, "raman_active": true, "kinetic_energy": "O 74%, Mg 20%", "motion": "stretches Mg–O and Ga–O"}, {"frequency_cm-1": 699, "symmetry": "A1 (∥ c)", "relative_intensity": 0, "raman_active": true, "kinetic_energy": "O 69%, Mg 31%", "motion": "stretches Mg–O"}]}, "ground_state": {"method": "r²SCAN", "program": "dft", "energy_above_hull_meV_per_atom": 52, "magnetic_order": "none"}, "notes_on_the_results": {"notes": ["The Born charges, as means over directions and each element's atoms, are 1.92 for Mg, 3.11 for In, 2.83 for Ga and −1.95 for O. A line's dipole needn't follow from the mean Born charges, since their principal values run from 2.31 to 3.51 for In and from −2.26 to −1.53 for O."]}, "run_times": {"this_property": ["r²SCAN DFPT Γ-point phonons, permittivity and Born charges with their ground state (11 atoms, 128 k-points, further k-points of its own for the field's response): 50 s on 4 vCPUs (AMD EPYC 9R45)."]}}